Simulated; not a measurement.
{"formula": "NiSbS", "space_group": "P2_1/c", "property": "magnetic ground state among collinear orders", "method": {"name": "r²SCAN", "program": "dft", "known_error": "On metals of V to Ni other than oxides and halides in our tests, it told rightly whether a magnet has a net moment or is an antiferromagnet in 82 of 96, made strong magnets' net moments 14% too large on average, and gave moments to 13 of 22 that have no magnetic order. Its competing phases and elements may have used any of our builds. Put on one zero, their energies agreed within 0.13 meV per atom in nine of ten, but about one magnetic run in fifty ended in another state."}, "notes": ["The moments are spins alone, and a site's is that within a sphere whose radius is about 0.4 of its atom's shortest bond.", "The values with spin–orbit coupling rest on a further run, with no atom moved and the spins started along c. All the others leave it out.", "Plain r²SCAN's moments in the antiferromagnetic metals that we tested were about right where the measured ones are large, but 1 to 2 μB too high where those are about 2 μB or less. Plain r²SCAN also gives moments, small or large, to many metals that have no magnetic order."], "caution": "Some of these results are doubtful; see the notes after them.", "structure": {"cell": {"a": 6.14, "b": 5.907, "c": 6.206, "beta": 105.59}, "sites": [["Ni", "4e", 0.2248, 0.0163, 0.2375], ["Sb", "4e", 0.351, 0.6253, 0.145], ["S", "4e", 0.1421, 0.1289, 0.8544]], "relaxed_in": "r²SCAN", "starting_structure": "a calculated one from the Alexandria database"}, "values": {"magnetic_order": "antiferromagnetic", "kind_of_order_is_decided_in_this_method": false, "net_moment_μB_per_formula_unit": 0.0, "site_moments_μB": {"Ni": [0.27, -0.27]}, "with_spin_orbit": {"sizes_of_spin_moments_μB": {"Ni": 0.27}}, "without_it_on_the_same_k_points": {"sizes_of_spin_moments_μB": {"Ni": 0.26}}, "list_of_orders": [{"order": "the ground state's order (spins opposed in all of the Ni–Ni pairs at 3.44 Å)", "energy_meV_per_magnetic_atom": -1.8}, {"order": "parallel spins", "energy_meV_per_magnetic_atom": -1.7}, {"order": "no moments", "energy_meV_per_magnetic_atom": 0}]}, "ground_state": {"method": "r²SCAN", "program": "dft", "energy_above_hull_meV_per_atom": 20}, "notes_on_the_results": {"notes": ["By their coarse meshes of k-points, the list's energies can be several meV off.", "The crystal lies 20 meV per atom above another structure of this formula, a measured one (COD 9012259) in space group P2_13.", "The magnetic order is undecided, since the lowest states are too close to rank with confidence. The values are for one of them. Spins are opposed in all of the Ni–Ni pairs at 3.46 Å and in all at 4.02 Å. The spins form alternating (100) layers, 2.7 to 3.3 Å apart. Only some starts reach its moments, and DFT often gives such a metal moments that the real one lacks, so this one's may not be real.", "This is the lowest state found from 15 collinear starts. The list's distances and energies, per Ni, are from rougher runs with fewer k-points, on the structure relaxed from parallel spins. With the two compared states relaxed and with the full k-points, this state lies 1.0 meV per Ni below the state without moments."]}}